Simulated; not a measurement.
{"formula": "BaAgGaF6", "space_group": "P312", "property": "orbital make-up of the electronic states", "method": {"name": "r²SCAN, with Löwdin's projections of the states", "program": "our DFT code", "known_error": "In our tests on 61 crystals, our DFT code and VASP agreed within 0.05 eV on a centre and 1 point on a share nine times in ten, but another choice of orbitals often changes a share by 10 to 60% of itself, and typically moves a centre by 0.1 eV, or by 0.3 for an early metal's d and 0.7 for a metal's p."}, "notes": ["Our DFT code projects the states on free atoms' orbitals, made orthogonal by Löwdin's method, and our own script averages over energy, so counts and shares are approximate.", "A shell's centre is the mean energy of the middle 80% of its filled states, over all its element's atoms, and its marks are the means around their 10% and 90% points. Its count includes its share of the bonds, so a formally empty shell has one too.", "What a shell has below the lowest energy that is counted, as in the 2s bands of N, O and F, is left out, so its count can be short.", "Energies are from the valence-band top, and states are counted down to −12 eV, or −17 for Ba 5p and Ga 4s. A shell may have gaps between its marks, so its centre is a mean and needn't be a level. Weight in a distant band can pull a mark far out, and the centre too.", "The shares of the highest filled and the lowest empty state are means over any states that are degenerate with them. Those within 0.3 eV can differ, since a flatter band nearby can outweigh that state.", "The empty d shell of Ba is projected on for the shares, and not for the counts.", "The d shell of Ba is wide enough to take in part of the neighbours' states, so its weight in the filled states can be too high.", "These states are calculated without spin–orbit coupling, which would split Ba 5p.", "The remaining notes are on the crystal's structure and ground state.", "r²SCAN puts Cu's and Ag's filled d levels too high, so such a compound's gap is typically 1 to 2 eV too narrow, and can close."], "caution": "Some of these results are doubtful; see the notes after them.", "structure": {"cell": {"a": 5.794, "c": 5.236}, "sites": [["Ag", "1a", 0, 0, 0], ["Ba", "1d", "1/3", "2/3", 0.5], ["Ga", "1e", "2/3", "1/3", 0], ["F", "6l", 0.4003, 0.0627, 0.7918]], "relaxed_in": "r²SCAN", "starting_structure": "a calculated one from the Alexandria database"}, "values": {"filled_shells": {"Ag 4d": {"electrons_per_atom": 10.0, "centre_eV": -0.64, "lower_mark_eV": -2.4, "upper_mark_eV": 0.0}, "Ba 5p": {"electrons_per_atom": 5.9, "centre_eV": -10.96, "lower_mark_eV": -11.0, "upper_mark_eV": -9.8}, "Ga 4s": {"electrons_per_atom": 0.4, "centre_eV": -6.89, "lower_mark_eV": -7.0, "upper_mark_eV": -6.8}, "Ga 4p": {"electrons_per_atom": 0.6, "centre_eV": -5.14, "lower_mark_eV": -5.3, "upper_mark_eV": -4.2}, "F 2p": {"electrons_per_atom": 5.7, "centre_eV": -3.75, "lower_mark_eV": -5.5, "upper_mark_eV": -2.8}}, "shares_within_0.3_eV_of_the_valence_band_top_percent": {"Ag 4d": 81, "F 2p": 18, "the rest": 1}, "shares_within_0.3_eV_of_the_conduction_band_bottom_percent": {"Ga 4s": 6, "F 2p": 5, "Ag 4d": 1, "the rest": 87}, "shares_of_the_highest_filled_state_percent": {"Ag 4d": 79, "F 2p": 20, "the rest": 1}, "shares_of_the_lowest_empty_state_percent": {"Ga 4s": 6, "F 2p": 4, "Ag 4d": 1, "the rest": 89}}, "ground_state": {"method": "r²SCAN", "program": "our DFT code", "energy_above_hull_meV_per_atom": 51, "magnetic_order": "none"}, "notes_on_the_results": {"notes": ["The highest energy at which Ba 5p holds most of the states is −10.89 eV, and the next band begins 3.80 eV above that.", "The rest of the states lies in shells that aren't named, such as most elements' outer s, or in no orbital, as between the atoms. At the conduction-band bottom it is so large that the named shells are a poor description. Most metals' empty p shells aren't projected on, so their neighbours' counts and shares take in part of that weight."]}, "run_times": {"this_property": ["Our DFT code, r²SCAN single point with density of states, 2 runs (9 atoms, 5×5×5 k-mesh, 11×11×11 k-mesh for the density of states): 12 to 18 s each on 16 vCPUs (AMD EPYC).", "Of these, the runs added for the analysis of the shells (methods run: r²SCAN) used 3.2 vCPU-minutes.", "Of these, the runs added for the analysis of the band edges (methods run: r²SCAN) used 4.8 vCPU-minutes.", "A calculation may also rest on runs that weren't added for it."]}}